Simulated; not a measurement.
{"formula": "Pa2O2Se", "space_group": "P-3m1", "property": "orbital make-up of the electronic states", "method": {"name": "r²SCAN, with Löwdin's projections of the states", "program": "our DFT code", "known_error": "In our tests on 61 crystals, our DFT code and VASP agreed within 0.05 eV on a centre and 1 point on a share nine times in ten, but another choice of orbitals often changes a share by 10 to 60% of itself, and typically moves a centre by 0.1 eV, or by 0.3 for an early metal's d and 0.7 for a metal's p."}, "notes": ["Our DFT code projects the states on free atoms' orbitals, made orthogonal by Löwdin's method, and our own script averages over energy, so counts and shares are approximate.", "A shell's centre is the mean energy of the middle 80% of its filled states, over all its element's atoms, and its marks are the means around their 10% and 90% points. Its count includes its share of the bonds, so a formally empty shell has one too.", "What a shell has below the lowest energy that is counted, as in the 2s bands of N, O and F, is left out, so its count can be short.", "Energies are from the Fermi level, and states are counted down to −12 eV. A shell may have gaps between its marks, so its centre is a mean and needn't be a level. Weight in a distant band can pull a mark far out, and the centre too.", "In reality the 5f states of Pa are much changed by spin–orbit coupling and by correlation, which are left out, so their figures are only a rough guide.", "Densities of states are of both spins, and are converged to about 5%, except beside narrow peaks and in dips. Those at the Fermi level are averaged over about 0.1 eV, so beside a steep edge they take in its tail.", "The rest of the states lies in shells that aren't named, such as most elements' outer s, or in no orbital, as between the atoms. Most metals' empty p shells aren't projected on, so their neighbours' counts and shares take in part of that weight.", "The d shell of Pa is wide enough to take in part of the neighbours' states, so its weight in the filled states and at the Fermi level can be too high.", "These states are calculated without spin–orbit coupling, which would split Se 4p.", "The remaining notes are on the crystal's structure and ground state.", "Few compounds of Pa have been made, so a missing competing phase is likelier than usual.", "A partly filled 5f shell has several states in r²SCAN, and a calculation can end in one that is up to 0.1 eV per atom above the lowest, with another gap and another ranking of the magnetic orders."], "caution": "The crystal's structure or ground state is in some doubt; see the notes after the results.", "structure": {"cell": {"a": 3.892, "c": 6.825}, "sites": [["Pa", "2d", "1/3", "2/3", 0.2859], ["O", "2d", "1/3", "2/3", 0.6264], ["Se", "1a", 0, 0, 0]], "relaxed_in": "r²SCAN", "starting_structure": "a calculated one from the Alexandria database"}, "values": {"filled_shells": {"Pa 6d": {"electrons_per_atom": 1.9, "centre_eV": -5.01, "lower_mark_eV": -7.6, "upper_mark_eV": -0.6}, "Pa 5f": {"electrons_per_atom": 1.9, "centre_eV": -1.7, "lower_mark_eV": -6.5, "upper_mark_eV": -0.1}, "O 2p": {"electrons_per_atom": 4.5, "centre_eV": -6.78, "lower_mark_eV": -7.6, "upper_mark_eV": -5.3}, "Se 4p": {"electrons_per_atom": 4.2, "centre_eV": -4.85, "lower_mark_eV": -6.6, "upper_mark_eV": -4.1}}, "states_at_the_fermi_level_per_eV_per_atom": 0.71, "mean_states_per_eV_per_atom_in_ranges_from_the_fermi_level": {"−1.5 to 0 eV": 0.53, "−0.3 to 0 eV": 0.79, "0 to 0.3 eV": 1.52, "0 to 1.5 eV": 2.78}, "shares_at_the_fermi_level_percent": {"Pa 5f": 85, "Pa 6d": 11, "O 2p": 1, "Se 4p": 1, "the rest": 2}, "states_at_the_fermi_level_per_eV_per_atom_of_its_element": {"Pa 6d": 0.19, "Pa 5f": 1.5, "O 2p": 0.016, "Se 4p": 0.031}}, "ground_state": {"method": "r²SCAN", "program": "our DFT code", "energy_above_hull_meV_per_atom": 0, "magnetic_order": "antiferromagnetic"}, "notes_on_the_results": {"notes": ["Within 1.5 eV of the Fermi level the density of states, per eV and atom and averaged over about 0.1 eV, is highest (3.90) at +1.45 eV. Unaveraged, it is under 0.002, as in a gap or a very light band, from about −3.68 to −1.48 eV.", "The remaining notes are on the crystal's structure and ground state.", "The ground state's moments on protactinium are the spins alone, without the orbital moments that spin–orbit coupling brings. The real moments on protactinium, and their order, may be quite different, or they may vanish.", "Only some starts reach its moments, and DFT often gives such a metal moments that the real one lacks, so this one's may not be real.", "r²SCAN puts the filled 5f levels of protactinium too high and the empty ones too low, which can close a gap. Such salts are usually insulators, so the real crystal may well have a gap.", "Spin–orbit coupling takes the ground state's density of states at the Fermi level from 0.71 to 1.28 per eV per atom. So large a change may come from a sharp peak, and is then unreliable.", "Spin–orbit coupling takes the ground state's largest spin moment from 0.33 to 0.08 μB."]}, "run_times": {"this_property": ["Our DFT code, r²SCAN single point with density of states (10 atoms, 600 k-points, 3,564-point k-mesh for the density of states, spin-polarised): 2.5 min on 16 vCPUs (Intel Xeon)."]}}